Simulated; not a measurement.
{"formula": "AgMnZrS4", "space_group": "Imma", "property": "effective masses", "method": {"name": "r²SCAN without spin–orbit coupling or phonons, as the bare bands' conductivity masses, averaged over each edge's carriers at 300 K", "program": "The DFT code and BoltzTraP2 26.3.1", "known_error": "We have no test on magnets, whose masses depend strongly on the functional."}, "notes": ["A carrier's mass is the harmonic mean over directions.", "The distance to the next band is the least at one k-point, among the states within 0.1 eV of the edge.", "The moments are held in their order, which a real crystal may have lost at 300 K. Another order, even of nearly the same energy, can halve or double a heavy mass.", "Coordinates of k are in the reciprocal axes of the conventional cell.", "The remaining notes are on the crystal's structure and ground state.", "r²SCAN can choose the wrong magnetic order, or give one to a crystal that really has none."], "caution": "Some of these results are doubtful; see the notes after them.", "structure": {"cell": {"a": 7.194, "b": 7.398, "c": 11.075}, "sites": [["Ag", "4e", 0, 0.25, 0.6454], ["Mn", "4c", 0.25, 0.25, 0.25], ["Zr", "4a", 0, 0, 0], ["S", "8h", 0, 0.0352, 0.2368], ["S", "8i", 0.2416, 0.25, 0.0063]], "relaxed_in": "r²SCAN", "starting_structure": "a calculated one from the Alexandria database"}, "values": {"electron_mass_mₑ": 1.0, "electron_masses_by_direction_mₑ": {"along a": 0.78, "along c": 0.84, "along b": 2.0}, "electron_density_of_states_mass_mₑ": 1.2, "effective_density_of_conduction_states_at_300_K_per_cm3": 3.2e+19, "conduction_bottom_at": "zone-boundary point k = (0.5, 0, 0.5)", "distance_to_the_next_conduction_band_of_its_spin_eV": 1.15, "hole_mass_mₑ": 0.84, "hole_masses_by_direction_mₑ": {"along c": 0.57, "along a": 0.87, "along b": 1.6}, "hole_density_of_states_mass_mₑ": 1.2, "effective_density_of_valence_states_at_300_K_per_cm3": 3.2e+19, "valence_top_at": "zone-boundary point k = (0.5, 0, 0.5)", "distance_to_the_next_valence_band_of_its_spin_eV": 0.3}, "ground_state": {"method": "r²SCAN", "program": "dft", "energy_above_hull_meV_per_atom": 18, "magnetic_order": "antiferromagnetic"}, "notes_on_the_results": {"notes": ["The gap of these bands, 0.13 eV, is well under HSE06's, 0.61, but HSE06 can overstate the gaps of such compounds, so either may be the nearer.", "The real crystal may be a metal, without these band edges.", "The remaining notes are on the crystal's structure and ground state.", "Calculated moments can open a gap as narrow as this crystal's in one that is really a metal, as r²SCAN's do in TaSe₂, though a real gap may also be wider."]}, "run_times": {"this_property": ["r²SCAN single point with band energies, 6 runs (14 atoms, 128 k-points, spin-polarised): from 17 s (bands at 58 k-points) to 49 s (bands at 272 k-points) on 16 vCPUs (AMD EPYC), summing to 3.4 min.", "BoltzTraP2, band interpolation and Boltzmann transport (14 atoms, 10 bands, 618 irreducible k-points): 31 s on 4 vCPUs (AMD EPYC).", "Together these used 57 vCPU-minutes."]}}